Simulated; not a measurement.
{"formula": "Ca2Au3Si", "space_group": "Cm", "property": "Mössbauer parameters", "of": {"nucleus": "197Au"}, "method": {"name": "r²SCAN", "program": "dft", "known_error": "Those of linear gold(I) were 11 to 38% too small, and those of square-planar gold(III) up to 1.9 mm/s off, most of all where the measured one is near zero."}, "notes": ["Spin–orbit coupling is left out, which can move the gradients at and beside Au. In our tests it moved some heavy elements' by next to nothing, and Bi's in Bi₂Se₃ by over half.", "The line was fitted to shifts from −1.47 to +2.45 mm/s, so one outside that range may be further off."], "caution": "The crystal's structure or ground state is in some doubt; see the notes after the results.", "values": {"sites": {"Au1": {"isomer_shift_mm_per_s": null, "quadrupole_splitting_mm_per_s": -4.45, "Vzz_1e21_V_per_m2": -38.8, "asymmetry": 0.71, "Vzz_axis": "along b"}, "Au2": {"isomer_shift_mm_per_s": null, "quadrupole_splitting_mm_per_s": -3.09, "Vzz_1e21_V_per_m2": -26.6, "asymmetry": 0.78, "Vzz_axis": "towards a neighbouring Si"}, "Au3": {"isomer_shift_mm_per_s": null, "quadrupole_splitting_mm_per_s": -0.91, "Vzz_1e21_V_per_m2": -7.78, "asymmetry": 0.78, "Vzz_axis": "at 14° to its shortest bond (to Si)"}}}, "structure": {"cell": {"a": 10.624, "b": 4.505, "c": 7.269, "beta": 132.93}, "sites": [["Ca", "2a", 0, 0, 0], ["Ca", "2a", 0.0984, 0, 0.581], ["Au", "2a", 0.3619, 0, 0.1546], ["Au", "2a", 0.424, 0, 0.6424], ["Au", "2a", 0.7145, 0, 0.386], ["Si", "2a", 0.7291, 0, 0.0433]], "relaxed_in": "r²SCAN", "starting_structure": "a guess, made by putting other elements into another crystal's structure, and relaxing or resizing it with learned potentials"}, "ground_state": {"method": "r²SCAN", "program": "dft", "energy_above_hull_meV_per_atom": 0, "magnetic_order": "none"}, "notes_on_the_results": {"notes": ["The parameters are for atoms at rest. Velocities are for the γ ray of 77.3 keV. The splitting has the sign of eQVzz, for the ground level's tabulated quadrupole moment Q of +547 mb (Stone, IAEA, INDC(NDS)-0833, 2021). A site's number counts its element's sites in the structure's order.", "At Au1 the isomer shift comes out as +4.52 mm/s.", "At Au2 the isomer shift comes out as +5.07 mm/s.", "At Au3 the isomer shift comes out as +4.05 mm/s.", "By Löwdin's projections in the DFT code, Au1's d orbitals hold 9.62 electrons, and dxy + dx²−y² − (dxz + dyz)/2 − dz² is +0.10, with z along the axis of Vzz; Au2's d orbitals hold 9.67 electrons, and dxy + dx²−y² − (dxz + dyz)/2 − dz² is +0.07, with z along the axis of Vzz; Au3's d orbitals hold 9.68 electrons, and dxy + dx²−y² − (dxz + dyz)/2 − dz² is +0.04, with z along the axis of Vzz. These counts move charge from anions to cations, so they compare only between sites with like neighbours, and to about 0.03 electron. A positive imbalance makes Vzz more positive, but uneven p orbitals, which aren't counted, often outweigh it.", "The isomer shift is against a source in Pt, from the density at the nucleus by a straight line that is fitted to the measured shifts of 12 sites. It misses those by nearly a fifth of their range, so the shift isn't given as a value.", "The remaining notes are on the crystal's structure and ground state.", "Learned potentials relaxed some other structures of this formula and put them higher, and DFT didn't calculate them, so one may still be lower."]}, "run_times": {"this_property": ["r²SCAN single point with electric field gradients (6 atoms, 3,240 k-points): 2.3 min on 4 vCPUs (Intel Xeon).", "r²SCAN single point with electric field gradients on a coarser k-mesh as a check (6 atoms, 1,440 k-points): 1.9 min on 4 vCPUs (Intel Xeon).", "r²SCAN single point (6 atoms, 768 k-points): 50 s on 4 vCPUs (AMD EPYC).", "Together these used 20 vCPU-minutes."]}}